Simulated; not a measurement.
{"formula": "Ba3ReN4", "space_group": "Pmn2_1", "property": "band gap", "method": {"name": "HSE06, without phonons or spin–orbit coupling, but for the values that name the coupling", "program": "dft", "known_error": "We have no test on such magnets, and in our tests on 44 magnetic insulators of 3d metals HSE06 missed the measured gap by 0.7 eV on average."}, "notes": ["That is with the moments along c, and is only an estimate, since a magnet's band edges may be other states in the two methods.", "Coordinates of k are in the reciprocal axes of the conventional cell.", "The remaining notes are on the crystal's structure and ground state.", "r²SCAN can choose the wrong magnetic order, or give one to a crystal that really has none."], "values": {"band_gap_eV": 0.45, "gap_type": "indirect", "valence_top_at": "zone-boundary point k = (0.5, 0.5, 0)", "conduction_bottom_at": "zone-boundary point k = (0, 0.5, 0)", "least_direct_gap_eV": 0.58, "least_direct_gap_at": "zone-boundary point k = (0, 0.5, 0)", "band_gap_with_spin_orbit_eV": 0.45}, "structure": {"cell": {"a": 8.146, "b": 7.58, "c": 5.868}, "sites": [["Ba", "2a", 0, 0.1242, 0], ["Ba", "4b", 0.242, 0.345, 0.4877], ["Re", "2a", 0, 0.8302, 0.5357], ["N", "2a", 0, 0.069, 0.4792], ["N", "2a", 0, 0.8113, 0.8446], ["N", "4b", 0.1869, 0.7204, 0.4389]], "relaxed_in": "r²SCAN", "starting_structure": "a calculated one from the Alexandria database"}, "ground_state": {"method": "r²SCAN", "program": "dft", "energy_above_hull_meV_per_atom": 99, "band_gap_eV": 0.16, "band_gap_with_spin_orbit_eV": 0.15, "magnetic_order": "antiferromagnetic"}, "notes_on_the_results": {"notes": ["Spin–orbit coupling doesn't change the gap in r²SCAN on this structure, and so is taken not to change HSE06's.", "The coupling changes the ground state's gap by at most a third, and on average narrows its direct gaps by under a third of the least one, so the bands are taken not to be inverted by it.", "The remaining notes are on the crystal's structure and ground state.", "The crystal lies 99 meV per atom above another structure of this formula, one built by analogy with a form of Ba₃WN₄, in space group Pbca.", "Each spin is spread over several atoms or lies between them. The spin density's absolute value adds up to 0.83 μB per formula unit, and the moments within atomic spheres, without their signs, to 0.04. The state that counts as parallel spins has a net moment of 1.00 μB per formula unit."]}, "run_times": {"this_property": ["HSE06 single point with band energies, 2 runs (16 atoms, 24 k-points, bands at 5 k-points, spin-polarised): 2.5 to 3.1 min each on 16 vCPUs (Intel Xeon).", "PBEsol+U single point (16 atoms, 8 k-points, spin-polarised): 12 s on 4 vCPUs (Intel Xeon).", "HSE06 single point (16 atoms, 24 k-points, spin-polarised): 6.8 min on 16 vCPUs (Intel Xeon).", "Together these used 3.3 vCPU-hours."]}}